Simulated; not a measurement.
{"formula": "Na2ScPuO6", "space_group": "R-3", "property": "magnetic ordering temperature, exchange couplings and magnons", "method": {"name": "r²SCAN+U (U = 1 eV on Pu) fit to collinear orders' energies, with a classical Monte Carlo", "program": "The DFT code and UppASD 6.0.2", "known_error": "Our tests had too few crystals with such spins to give its error."}, "notes": ["The couplings are from the energies of collinear orders, with the relaxed crystal held. 12 runs were made, in cells of up to 40 atoms. The k-meshes have 16 to 36 points.", "The Curie–Weiss temperature is much rougher than an ordering temperature, and can have the wrong sign where couplings compete.", "With the same couplings, quantum spins S would have mean-field and Curie–Weiss temperatures (S + 1)/S times as large as these classical ones.", "With a U the couplings and magnons may still be too strong. Classical spins order too low, which can hide that in the temperature.", "The remaining notes are on the crystal's structure and ground state.", "With spin–orbit coupling a gap in r²SCAN+U is usually too narrow, so it needn't be nearer the real one than the gap without.", "r²SCAN+U can choose the wrong magnetic order, or give one to a crystal that really has none."], "caution": "Some of these results are doubtful; see the notes after them.", "structure": {"cell": {"a": 5.623, "c": 13.896}, "sites": [["Na", "6c", 0, 0, 0.2533], ["Sc", "3a", 0, 0, 0], ["Pu", "3b", 0, 0, 0.5], ["O", "18f", 0.0105, 0.424, 0.2488]], "relaxed_in": "r²SCAN+U (U = 1 eV on Pu)", "starting_structure": "a calculated one from the Alexandria database"}, "values": {"neel_temperature_K": null}, "ground_state": {"method": "r²SCAN+U", "program": "dft", "energy_above_hull_meV_per_atom": 50, "magnetic_order": "antiferromagnetic"}, "notes_on_the_results": {"notes": ["Because of the f moments of Pu, none of the figures below is given as a value.", "They are fitted to E = −Σ J e·e over pairs of unit vectors, so a positive J favours parallel spins. There are 3 couplings, out to 8.0 Å, which take in those of longer bonds. The fit misses the energies by 0.00 meV per spin, where those energies span 2.6 meV per spin. The spins are Pu 1.0 μB, by the orders' net moments. Spin–orbit coupling is left out, and the functional describes the f moments of Pu badly, so what follows may be far from the truth.", "The chief couplings in meV, each with the first atom's number of such neighbours and how their spins lie: Pu–Pu +0.05 (6 at 5.62 Å, 67% opposed), +0.07 (6 at 5.66 Å, 33% opposed), −0.41 (6 at 7.98 Å, opposed).", "All of one atom's couplings add up to: Pu +2.49 meV. In such a sum each counts as positive where it favours this order. In the model, parallel spins lie 2.1 meV per spin above this order, with the structure held.", "In the model this order is stable against every small turn, so no spiral, canting or other order lies lower.", "In a classical Monte Carlo (UppASD) it orders at 7.2 K, against 9.6 K in mean field. The Curie–Weiss temperature is −6.8 K for these classical spins.", "Magnons, by UppASD's linear spin-wave theory without anisotropy: their band is 5.3 meV wide, and long waves travel at 3.3 km/s.", "The remaining notes are on the crystal's structure and ground state.", "The ground state's moments on plutonium are the spins alone, without the orbital moments that spin–orbit coupling brings. The real moments on plutonium, and their order, may be quite different, or they may vanish."]}, "run_times": {"this_property": ["r²SCAN+U single point, 10 runs (spin-polarised): from 22 s (20 atoms, 32 k-points) to 60 s (40 atoms, 16 k-points) on 16 vCPUs (Intel Xeon), summing to 6.5 min.", "r²SCAN+U single point, 2 runs (20 atoms, 32 k-points, spin-polarised): 84 to 97 s each on 4 vCPUs (Intel Xeon).", "UppASD, classical Heisenberg Monte Carlo temperature scan with the model's ground state and spin waves (2 spins and 18 couplings per cell, supercells of some thousands of spins): 35 s on 16 vCPUs (AMD EPYC).", "Together these used 2.1 vCPU-hours."]}}